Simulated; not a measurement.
{"molecule": "Sn(vinyl)3", "what": "The cross section and rate for the ionisation of trivinyltin by electrons, with its polarisability, in the gas", "formula": "C6H9Sn", "ligands": {"vinyl": "vinyl"}, "about": "Each species is calculated as one molecule in vacuum, in its lowest form found. Molecules are chosen to fill series, and some have never been made.", "series": ["The ions of M(vinyl)3, in the gas", "The ions of SnX3, in the gas", "The ions of SnH₃₋ₙ(vinyl)ₙ, in the gas", "The ions of SnMe₃₋ₙ(vinyl)ₙ, in the gas", "The ions of Sn(vinyl)ₙ, in the gas"], "method": {"structure": "The lowest form found of the neutral, a doublet, from starts that the learned potential OrbMol-v2 proposed. It was relaxed in ωB97X-D3(BJ), in PySCF.", "cross_section": "The binary-encounter-Bethe (BEB) model of Kim and Rudd (Phys. Rev. A 50, 3954), a formula with no fitted constant, on the binding and kinetic energies of Hartree–Fock orbitals from PySCF 2.15.1. Those are in def2-TZVP. The level with the largest share (94%) of the orbital that ωB97X-D3(BJ)'s ion lacks is moved to ωB97M-V's vertical ionisation energy, as is any that lies above that, and the others keep Hartree–Fock's energies, which are often too deep. The rates depend strongly on those levels, so they're rougher than the peak. It's the total over all the ions that a collision gives, but leaves out excitation followed by autoionisation. Orbitals of like energies are listed together. Atoms beyond Ne have that basis uncontracted, and SBKJC core potentials, after Huo and Kim (Chem. Phys. Lett. 319, 576). Ionisation from those cores is left out.", "on_G₀W₀'s_levels": "The same sum, on ωB97X-D3(BJ)'s orbitals in that basis, with their binding energies from PySCF's G₀W₀ (density-fitted, by analytic continuation), and with no level moved. Each estimates a band of the photoelectron spectrum, without spin–orbit coupling, though beyond about 20 eV a real band often breaks up into satellites. Levels that DFT puts deeper than 40 eV only keep DFT's energies, and are marked so. A level's make-up is Löwdin's, in the free atoms' orbitals. Each spin has levels of its own, which only roughly stand for the ion's multiplets.", "dipole_and_polarisability": "ωB97M-V without its VV10 term, in PySCF, with all electrons in x2c-TZVPPall and diffuse functions. The polarisability is the electronic part alone, from the dipole in small static fields."}, "checks_against_measurements": ["On 13 measured peak cross sections of main-group molecules (etchants, CO2 and halides of Si, Ga, Ge and Sn), BEB on Hartree–Fock's levels is off by a mean of 1.54 Å² (20.6%), and it misses the limits that were set beforehand (20% in values, 50% in their differences, and 85% of those with the right sign). Its mean signed error is -9.8%, and its largest is 3.71 Å². Its differences between related molecules are 38% off, and 10 of the 11 that are clearly not zero have the right sign. On those 13, BEB on G₀W₀'s levels is off by 22.7%, and misses the limits too. On 7 more (alcohols, oxides of nitrogen and C2H2), which are too few to judge, the two are off by 12.5% and 20.6%, or 16.1% and 19.5% with a rough value for SiMe4.", "The rates, and the cross sections away from the peak, aren't checked.", "On 240 measured photoelectron bands up to 20 eV, of 50 small closed-shell molecules with no metal (matched in order), G₀W₀ is off by a mean of 0.24 eV (1.6%) and at most 1.0 eV, which passes the limit of 3% that was set beforehand. On 58 measured first bands of closed shells, many with heavy atoms, G₀W₀ is off by a mean of 0.15 eV (1.3%) and at most 0.5 eV, which passes the limit of 3% that was set beforehand. Radicals' aren't checked.", "On 16 measured polarisabilities (of hydrides, halides, three metallocenes and OsO4), ωB97M-V is off by a mean of 0.31 Å³ (3.6%), which passes the limit of 6% that was set beforehand, as do its trends. It had no case like this one, so this counts as unchecked."], "vertical_ionisation_energy_eV": {"ωB97M-V": 7.16, "PBE0-D3(BJ)": 7.1, "r²SCAN-D4": 7.12, "B2GP-PLYP-D3(BJ)": 7.09, "CCSD(T)": 7.18}, "Hartree–Fock_orbitals_[binding_eV,kinetic_eV,electrons]": [[8.0, 18.5, 1, "moved to the ionisation energy"], [10.2, 26.9, 4], [10.5, 24.5, 1], [10.8, 23.5, 1], [11.0, 27.3, 4], [13.8, 25.0, 1], [14.2, 25.6, 1], [15.2, 31.9, 4], [16.0, 31.8, 2], [16.8, 26.9, 4], [17.7, 21.6, 2], [20.9, 32.5, 5], [21.3, 30.0, 1], [27.8, 40.2, 6], [305.6, 436.0, 12]], "BEB_cross_section_Å²": {"8 eV": 0.172, "10 eV": 0.576, "12 eV": 1.82, "15 eV": 4.13, "20 eV": 8.14, "30 eV": 13.9, "50 eV": 18.2, "70 eV": 18.8, "100 eV": 17.9, "200 eV": 13.7, "500 eV": 7.86, "1000 eV": 4.72}, "its_peak": {"eV": 67, "Å²": 18.8}, "BEB_rate_coefficient_for_Maxwellian_electrons_m³_per_s": {"kT = 2 eV": {"value": 1e-15, "with_the_methods'_highest_and_lowest_ionisation_energies": [1e-15, 1e-15]}, "kT = 3 eV": {"value": 6.1e-15, "with_the_methods'_highest_and_lowest_ionisation_energies": [6.1e-15, 6.2e-15]}, "kT = 5 eV": {"value": 3.2e-14, "with_the_methods'_highest_and_lowest_ionisation_energies": [3.2e-14, 3.3e-14]}, "kT = 10 eV": {"value": 1.5e-13, "with_the_methods'_highest_and_lowest_ionisation_energies": [1.5e-13, 1.5e-13]}}, "on_G₀W₀'s_levels": {"G₀W₀_levels_[binding_eV,kinetic_eV,electrons,make-up]": [[7.5, 19.7, 1, "53% Sn 5p, 26% C 2p"], [10.0, 29.1, 4, "82% C 2p"], [10.4, 27.1, 5, "79% C 2p"], [10.6, 25.3, 1, "87% C 2p"], [13.1, 26.3, 2, "48% C 2p, 38% H 1s"], [13.9, 32.7, 4, "65% C 2p, 27% H 1s"], [14.6, 32.0, 2, "66% C 2p, 20% H 1s"], [15.5, 27.2, 4, "68% C 2p, 26% H 1s"], [16.2, 22.2, 2, "64% C 2p"], [18.7, 33.1, 5, "32% C 2s, 31% H 1s"], [19.0, 30.0, 1, "31% C 2s, 30% C 2p"], [23.9, 40.7, 6, "66% C 2s"], [279.6, 435.5, 12, "99% C 1s", "DFT's"]], "BEB_cross_section_Å²": {"8 eV": 0.0881, "10 eV": 0.462, "12 eV": 1.95, "15 eV": 4.54, "20 eV": 9.19, "30 eV": 15.6, "50 eV": 20.1, "70 eV": 20.6, "100 eV": 19.5, "200 eV": 14.9, "500 eV": 8.51, "1000 eV": 5.1}, "its_peak": {"eV": 66, "Å²": 20.6}, "BEB_rate_coefficient_for_Maxwellian_electrons_m³_per_s": {"kT = 2 eV": 1e-15, "kT = 3 eV": 6.5e-15, "kT = 5 eV": 3.6e-14, "kT = 10 eV": 1.6e-13}, "agreement": "Its first level, at 7.49 eV, is 5% above ωB97M-V's vertical ionisation energy. Its peak is 10% above that on Hartree–Fock's levels, and its rate at kT = 3 eV is 6% above theirs."}, "in_ωB97M-V": {"dipole_moment_D": 0.31, "mean_polarisability_Å³": 18.0}, "atoms_in_ωB97X-D3(BJ)_Å": "Sn 0.000 0.000 0.000; C 1.980 -1.172 -2.009; C 1.576 -1.235 -0.734; H 1.508 -0.497 -2.734; H 2.795 -1.800 -2.394; H 2.088 -1.927 -0.054; C -1.849 1.153 -2.141; C -0.630 1.263 -1.599; H -2.184 1.803 -2.960; H -2.570 0.400 -1.798; H 0.048 2.037 -1.980; C -1.586 -2.593 0.302; C -1.637 -1.271 0.505; H -0.710 -3.077 -0.147; H -2.422 -3.255 0.564; H -2.539 -0.842 0.959", "run_times": ["ωB97X-D3(BJ) relaxations of a neutral species, with its vibrations, and its single points in four functionals and with spin–orbit coupling, and its ions at that structure, its Hartree–Fock orbitals and its dipole in small fields, in PySCF (16 atoms): 1,015 s on 8 vCPUs (AMD EPYC).", "ωB97X-D3(BJ) single points of a neutral and its cation, with the neutral's Hartree–Fock orbitals and G0W0 levels, in PySCF (16 atoms): 183 s on 8 vCPUs (AMD EPYC)."]}